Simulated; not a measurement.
{"formula": "Eu2AuGe3", "space_group": "Fmmm", "property": "surface energy and work function", "of": {"face": "(1 1 1)", "termination": "2 Ge, with 2 Eu at 0.47 Å beneath it as cut"}, "method": {"name": "r²SCAN on a slab", "program": "dft", "known_error": "In our r²SCAN tests on four faces of Fe and Ni, work functions were 0.25 to 1.0 eV too low, and Fe's mean surface energy matched measurement; other magnets' are untested."}, "notes": ["The slab was started in the crystal's magnetic order, and no other was tried at the face.", "The surface stress is rough: in our test on one face of a metal, it went from 0.8 to 1.9 N/m with the mesh and the thickness.", "The moments are sizes, for each element's outermost atoms, however deep those lie. Each is within a sphere whose radius is about 0.4 of its atom's shortest bond, so a change in that bond at the face changes the value by that alone.", "The cut breaks 20.2 Eu–Ge (3.28 to 3.34 Å), 4.0 Eu–Au (3.33 Å) and 4.0 Ge–Ge (2.46 Å) bonds per nm², for the two new faces together.", "The slab is bare and stoichiometric. A learned potential (PET-OMat) chose its cut and starting positions, from which r²SCAN relaxed it, with its middle held. A reconstruction may have been missed, and no other thickness was tried.", "The values leave out spin–orbit coupling.", "The remaining notes are on the crystal's structure and ground state.", "r²SCAN puts Eu's filled 4f levels too high, which narrows the gap of a compound of divalent Eu or closes it, and its volume can be 5% too small.", "r²SCAN can choose the wrong magnetic order in a metal."], "caution": "The crystal's structure or ground state is in some doubt; see the notes after the results.", "structure": {"cell": {"a": 8.589, "b": 8.865, "c": 14.85}, "sites": [["Eu", "8f", 0.25, 0.25, 0.25], ["Eu", "8h", 0, 0.2466, 0], ["Au", "8i", 0, 0, 0.3335], ["Ge", "8i", 0, 0, 0.1648], ["Ge", "16n", 0.2483, 0, 0.0824]], "relaxed_in": "r²SCAN", "starting_structure": "a measured one from the Crystallography Open Database", "slab": {"atoms": 24, "thickness_A": 11.4, "surface_cell": {"a": 6.17, "b": 8.58, "gamma": 110.4}}}, "values": {"surface_energy_J_per_m2": 0.79, "work_function_eV": 3.82, "tensile_surface_stress_averaged_over_directions_N_per_m": 1.0, "outer_atoms_move_out_from_slab_middle_A": {"Ge": -0.13}, "moment_within_spheres_of_topmost_atoms_μB": {"Eu": 6.81}, "their_moment_within_spheres_in_the_crystal_μB": {"Eu": 6.83}}, "ground_state": {"method": "r²SCAN", "program": "dft", "energy_above_hull_meV_per_atom": 0, "magnetic_order": "ferromagnetic", "kind_of_order_is_decided_in_this_method": false}, "notes_on_the_results": {"notes": ["Another cut of this face gives 0.75 J/m².", "The remaining notes are on the crystal's structure and ground state.", "The magnetic order is undecided, since the lowest states are too close to rank with confidence.", "Spin–orbit coupling takes the ground state's density of states at the Fermi level from 0.43 to 0.91 per eV per atom. So large a change may come from a sharp peak, and is then unreliable."]}, "run_times": {"this_property": ["The learned potential PET-OMat, first guess at the structure, which DFT may not use (12 atoms): 11 s on 4 vCPUs (AMD EPYC).", "The learned potential PET-OMat, screening and relaxations of candidate slabs, 3 runs (at most 96 atoms): from 70 s (1 face) to 7.1 min (13 faces) on 16 vCPUs, summing to 10 min.", "r²SCAN relaxation in a fixed cell, 6 runs (spin-polarised, cell with vacuum): from 2.6 min (24 atoms, 36 k-points, 5 steps) to 5.9 min (36 atoms, 25 k-points, 6 steps) on 16 vCPUs (Intel Xeon), summing to 23 min.", "r²SCAN single point, 10 runs (spin-polarised): from 30 s (12 atoms, 9×9×9 k-mesh) to 6.7 min (36 atoms, 49 k-points, cell with vacuum) on 16 vCPUs, summing to 36 min.", "Together these used 18 vCPU-hours.", "These runs were for 6 cuts of its faces together."]}}